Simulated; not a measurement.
{"formula": "Zr5Bi3P", "space_group": "P6_3/mcm", "property": "relaxed structure and formation energy", "method": {"name": "r²SCAN", "program": "dft", "known_error": "On compounds other than oxides and halides in our tests, it missed measured formation enthalpies by 0.06 eV per atom and volumes by 1.6% on average. Its competing phases and elements may have used any of our builds. Put on one zero, their energies agreed within 0.13 meV per atom in nine of ten, but about one magnetic run in fifty ended in another state."}, "notes": ["A learned potential took the relaxation's first steps, and DFT finished it. No distortion of lower symmetry was looked for, except any that an order of spins or orbitals brings, so the crystal may be unstable against one.", "The values with spin–orbit coupling rest on a further run, with no atom moved. All the others leave it out. In our tests on four compounds of Pb, formation energies lay 0.12 eV per atom below measured enthalpies on average without the coupling, and 0.03 below with it.", "The hull is built from a list of measured and predicted phases of these elements, in the same method. Most of those were relaxed by a learned potential and then loosely by DFT, which in a few left the potential's cell as it was.", "In our tests the cohesive energies of 22 transition metals missed by 0.4 eV per atom on average, and a compound carries its elements' errors in proportion.", "Without spin–orbit coupling, which lowers free atoms of Tl, Pb, Bi and Po, the cohesive energy is too high.", "The states at the Fermi level are averaged over about 0.1 eV.", "A label such as Zr1 counts that element's sites, in the structure's order.", "Our list of phases has no other structure of this formula, so none was compared."], "values": {"formation_energy_eV_per_atom": -0.726, "energy_above_hull_meV_per_atom": 27, "cohesive_energy_eV_per_atom": 5.02, "band_gap_eV": 0.0, "states_at_fermi_level_per_eV_per_atom": 0.74, "unenhanced_sommerfeld_coefficient_mJ_per_K2_per_mol_of_atoms": 1.73, "density_g_per_cm3": 9.23, "volume_Å3_per_atom": 22.27, "magnetic_order": "none", "formation_energy_with_spin_orbit_eV_per_atom": -0.693, "band_gap_with_spin_orbit_eV": 0.0, "states_at_fermi_level_with_spin_orbit_per_eV_per_atom": 0.72, "dimensions_of_bonding": 3, "is_polar": false, "nearest_neighbours_Å": {"Zr–P": 2.61, "Zr–Bi": 3.02}, "neighbours": {"Zr1": "6 Bi at 3.06 Å and 8 Zr (2 at 3.09 and 6 at 3.69 Å)", "Zr2": "2 P at 2.61 Å (73° apart), 5 Bi (2 at 3.02, 1 at 3.09 and 2 at 3.38 Å) and 10 Zr (2 at 3.63, 4 at 3.69 and 4 at 3.74 Å)", "Bi": "9 Zr at 3.02 to 3.38 Å and 2 Bi at 3.54 Å", "P": "6 Zr at 2.61 Å [PZr₆ octahedron]"}, "lowest_mixture_of_other_formulas": [{"formula": "Zr10Bi7", "space_group": "P-31m", "share_of_atoms": 0.525, "formation_energy_eV_per_atom": -0.463, "structure_is_by_analogy": true}, {"formula": "Zr2BiP", "space_group": "P6_3/mmc", "share_of_atoms": 0.42, "formation_energy_eV_per_atom": -1.121, "structure_is_by_analogy": true}, {"formula": "Zr6Bi2P", "space_group": "P-62m", "share_of_atoms": 0.056, "formation_energy_eV_per_atom": -0.701, "structure_is_from": "OQMD"}], "energy_above_that_mixture_meV_per_atom": 27}, "structure": {"cell": {"a": 8.648, "c": 6.189}, "sites": [["Zr", "4d", "1/3", "2/3", 0], ["Zr", "6g", 0.2424, 0, 0.25], ["Bi", "6g", 0.5992, 0, 0.25], ["P", "2b", 0, 0, 0]], "relaxed_in": "r²SCAN", "before_relaxation": {"source": "a guess, made by putting other elements into another crystal's structure, and relaxing or resizing it with learned potentials", "space_group": "P6_3/mcm", "cell": {"a": 8.693, "c": 6.167}, "sites": [["Zr", "4d", "1/3", "2/3", 0], ["Zr", "6g", 0.2411, 0, 0.25], ["Bi", "6g", 0.6, 0, 0.25], ["P", "2b", 0, 0, 0]]}}, "notes_on_the_results": {"notes": ["The formation energy is relative to ω-Zr (lower in r²SCAN than its usual form), rhombohedral Bi and black P (measured enthalpies usually start from red P or else from white P, which lies higher).", "The relaxed crystal is itself among the listed phases, one built by analogy with a form of Zr₅Sb₃P.", "No lower state came from starting with parallel or opposed spins."]}, "run_times": {"relaxation_and_ground_state": ["The learned potential PET-MAD, first guess at the structure, which DFT may not use (18 atoms): 17 s on 4 vCPUs (AMD EPYC).", "r²SCAN single point, 6 runs (18 atoms): from 12 s (96 k-points, spin-polarised, light settings) to 38 s (36 k-points, spin-polarised) on 4 vCPUs, summing to 2.6 min.", "r²SCAN single point, 6 runs: from 8 s (18 atoms, 288 k-points) to 50 s (36 atoms, 48 k-points, spin-polarised, light settings) on 16 vCPUs, summing to 2.3 min.", "r²SCAN relaxation, 2 runs (18 atoms): 12 s (288 k-points, 4 steps) and 14 s (150 k-points, 5 steps) on 16 vCPUs.", "r²SCAN single point with band energies (18 atoms, 175 k-points, bands at 78 k-points): 12 s on 16 vCPUs (AMD EPYC).", "r²SCAN single point with density of states (18 atoms, 80 k-points, 640-point k-mesh for the density of states): 10 s on 16 vCPUs (Intel Xeon).", "r²SCAN+SOC single point with density of states (18 atoms, 80 k-points, 640-point k-mesh for the density of states): 47 s on 16 vCPUs (Intel Xeon).", "Together these used 74 vCPU-minutes."]}}